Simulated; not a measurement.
{"formula": "MgMnPt6", "space_group": "P4/mmm", "property": "magnetocrystalline anisotropy and orbital moments", "method": {"name": "r²SCAN with spin–orbit coupling, in the projected form, by second variation, summed by tetrahedra", "program": "dft", "known_error": "On 20 ferromagnetic metals in our tests, given their measured structures and orders, it had the measured easy direction for 16 and the anisotropy constant within a factor of two for 10, but another order can reverse its sign. r²SCAN has no unique form for spins that can tilt. On 60 random magnets with small cells, in the DFT code but with smearing, older PAW data and coarser k-meshes, the spin–orbit part in its multicollinear form, which we trust less, differed from the projected form's by a median of 21%, and had the other sign for 6. In the projected form, second variation came within 10% of self-consistent runs for 56 of the 58 of those that had both."}, "notes": ["With so heavy an element, second variation can be a third off a self-consistent result.", "The anisotropy is for 0 K, and includes the dipolar energy. We haven't tested the orbital moments against measurements.", "An element's sites are numbered as they come in the structure.", "The remaining notes are on the crystal's structure and ground state.", "r²SCAN can give a metal moments that are too large, or that the real one lacks, and can choose the wrong order."], "structure": {"cell": {"a": 3.916, "c": 7.847}, "sites": [["Mg", "1a", 0, 0, 0], ["Mn", "1b", 0, 0, 0.5], ["Pt", "1c", 0.5, 0.5, 0], ["Pt", "1d", 0.5, 0.5, 0.5], ["Pt", "4i", 0, 0.5, 0.2521]], "relaxed_in": "r²SCAN", "starting_structure": "a calculated one from the Alexandria database"}, "values": {"anisotropy_constant_MJ_per_m3": -1.98, "anisotropy_energy_meV_per_magnetic_atom": -1.5, "easy_plane_at_right_angles_to": "c", "direction_is_clear_of_the_k_point_error": true, "field_that_turns_it_out_of_the_plane_T": 12, "spin_magnetisation_T": 0.42, "orbital_moments_μB": {"spins along c": {"Mn": 0.023, "Pt1": 0.009, "Pt2": 0.004, "Pt3": 0.002}, "spins along a": {"Mn": 0.026, "Pt1": 0.011, "Pt2": -0.009, "Pt3": 0.003}}}, "ground_state": {"method": "r²SCAN", "program": "dft", "energy_above_hull_meV_per_atom": 0, "magnetic_order": "ferromagnetic"}, "notes_on_the_results": {"notes": ["Spin–orbit coupling is added to the collinear state by second variation. In r²SCAN the spin moments within atomic spheres are Mn 4.07, Pt1 0.03, Pt2 0.10, Pt3 0.07 μB.", "The spins lie in the plane at right angles to c. Along c they cost 1.48 meV per magnetic atom more, so K = −1.98 MJ/m³, to within about 0.19 from the k-points and how they are summed.", "In meV per magnetic atom, the energy along a less that along c is made of −1.36 from spin–orbit coupling in second variation with smearing, −0.07 from removing the smearing and −0.06 from the dipolar fields between the atoms (without a sample's shape). Half the change in each element's spin–orbit energy is Mg +0.00, Mn +0.11, Pt −1.31. That splits what two elements cause together equally between them, and would add up to the first part if second order were exact.", "Orbital moments are means over a site's atoms, projected on orthogonalised (Löwdin) atomic orbitals, in second variation, and positive where parallel to the atom's spin.", "As a magnet it has no easy axis, and so no magnetic hardness.", "The dipolar part is summed over the spin density of the run without spin–orbit coupling. It leaves out each atom's field on itself, taking an atom to be all the points that lie nearest to it.", "In its projected form, r²SCAN sees the spin density only along the direction that is being tested, so a tilt of the spins away from that direction has no exchange field.", "The finest k-mesh has 3,456 points. The directions' energies are summed on it by tetrahedra, which have no smearing but converge more slowly with the k-mesh. The density, the spin and orbital moments and the elements' shares have a Gaussian smearing of 0.1 eV. The PAW data and the cutoff, of 627 eV, are the defaults of the DFT code."]}, "run_times": {"this_property": ["r²SCAN single point (8 atoms, 432 k-points, spin-polarised): 55 s on 4 vCPUs (Intel Xeon).", "NumPy and SciPy, dipolar sum over the spin density: 7 s on 4 vCPUs (Intel Xeon).", "r²SCAN single point with force-theorem magnetic anisotropy, continued from the converged state (8 atoms, 432 k-points, 3,456-point k-mesh for the non-self-consistent bands, spin-polarised): 6.8 min on 4 vCPUs (Intel Xeon).", "Together these used 31 vCPU-minutes."]}}